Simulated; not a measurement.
{"formula": "CdSeO3", "space_group": "Pnma", "property": "spin–orbit splittings at the band edges", "method": {"name": "r²SCAN with spin–orbit coupling", "program": "dft", "known_error": "In our tests on 11 semiconductors with no atom heavier than tellurium, r²SCAN's split-off energies were typically 5% under the measured ones (in Carrier and Wei, arXiv:cond-mat/0403409), while its gaps are usually too narrow, and its spin splittings have had only one test against measurement (Sakano et al., arXiv:1205.3005)."}, "notes": ["The bands, and so the gap, were made self-consistent with spin–orbit coupling, with no atom moved.", "The crystal has an inversion, which with time reversal keeps every level twofold, so no band's spins are split.", "Coordinates of k are in the reciprocal axes of the conventional cell.", "The remaining notes are on the crystal's structure and ground state.", "The gap in r²SCAN is typically 20 to 30% too narrow, by our tests."], "structure": {"cell": {"a": 6.325, "b": 8.119, "c": 5.306}, "sites": [["Cd", "4a", 0, 0, 0], ["Se", "4c", 0.0293, 0.25, 0.4831], ["O", "4c", 0.0893, 0.25, 0.7971], ["O", "8d", 0.175, 0.0872, 0.3693]], "relaxed_in": "r²SCAN", "starting_structure": "a measured one from the Crystallography Open Database"}, "values": {"r²SCAN_gap_without_the_coupling_eV": 3.79, "r²SCAN_gap_with_the_coupling_eV": 3.78, "valence_top_at": "near k = (0, 0.46, 0)", "conduction_bottom_at": "near k = (0.25, 0, 0)", "valence_spin_splitting_meV": 0, "valence_spin_splitting_coefficient_α_eV_Å": 0, "conduction_spin_splitting_meV": 0, "conduction_spin_splitting_coefficient_α_eV_Å": 0}, "ground_state": {"method": "r²SCAN", "program": "dft", "energy_above_hull_meV_per_atom": 0, "magnetic_order": "none"}, "notes_on_the_results": {"notes": ["Without the coupling, neither edge is a threefold level that lies clear of the other bands, so no split-off energy is given."]}, "run_times": {"this_property": ["r²SCAN+SOC single point with band energies (20 atoms, 36 k-points, with a search for the band edges over many further k-points): 17 s on 16 vCPUs (AMD EPYC)."]}}